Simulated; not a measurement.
{"formula": "Ba3CaSi2", "space_group": "Ibam", "property": "surface energy and band edges", "of": {"face": "(0 1 0)", "termination": "Ba, with Si at 1.19 Å beneath it as cut"}, "method": {"name": "r²SCAN on a slab, with HSE06 for the band edges that are marked so", "program": "dft", "known_error": "In our tests on ten faces, ionisation energies were on average 0.4 eV off in HSE06 and 0.8 in r²SCAN, and up to 1.1 and 1.7 too low (MgO), and seven faces' affinities 0.3 and 0.4 eV off on average, and up to 0.9 and 1.2; the surface energy is untested."}, "notes": ["The cut breaks 7.1 Ba–Si (3.26 Å) bonds per nm², besides 7.1 Ba–Ba (4.22 Å) contacts, for the two new faces together.", "The slab is bare and stoichiometric. A learned potential (PET-OMat) chose its cut and starting positions, from which r²SCAN relaxed it, with its middle held. A reconstruction may have been missed."], "caution": "The crystal's structure or ground state is in some doubt; see the notes after the results.", "structure": {"cell": {"a": 7.693, "b": 16.066, "c": 7.276}, "sites": [["Ba", "4a", 0, 0, 0.25], ["Ba", "8j", 0.204, 0.313, 0], ["Ca", "4b", 0.5, 0, 0.25], ["Si", "8j", 0.2225, 0.6131, 0]], "relaxed_in": "r²SCAN", "starting_structure": "a calculated one from the Alexandria database", "slab": {"atoms": 36, "thickness_A": 24.1, "surface_cell": {"a": 7.28, "b": 7.69, "gamma": 90.0}}}, "values": {"surface_energy_J_per_m2": 0.52, "ionisation_energy_eV": 1.82, "electron_affinity_eV": 1.67, "ionisation_energy_hse06_eV": 1.92, "electron_affinity_hse06_eV": 1.58, "gap_at_face_eV": 0.15, "tensile_surface_stress_averaged_over_directions_N_per_m": 0.7, "outer_atoms_move_out_from_slab_middle_A": {"Ba": -0.07}}, "ground_state": {"method": "r²SCAN", "program": "dft", "energy_above_hull_meV_per_atom": 44, "magnetic_order": "none"}, "notes_on_the_results": {"notes": ["The remaining notes are on the crystal's structure and ground state.", "In r²SCAN, a gap as narrow as this crystal's is often half the real one, or less."]}, "run_times": {"this_property": ["The learned potential PET-OMat, first guess at the structure, which DFT may not use (12 atoms): 7 s on 4 vCPUs (Intel Xeon).", "The learned potential PET-OMat, screening and relaxations of candidate slabs, 4 runs (at most 128 atoms): from 35 s (1 face) to 6.2 min (12 faces) on 16 vCPUs (AMD EPYC), summing to 9.5 min.", "r²SCAN relaxation in a fixed cell, 8 runs (cell with vacuum): from 22 s (24 atoms, 12 k-points, 4 steps) to 67 s (36 atoms, 16 k-points, 6 steps) on 16 vCPUs, summing to 5.7 min.", "r²SCAN single point, 7 runs: from 11 s (12 atoms, 80 k-points) to 92 s (24 atoms, 16 k-points, cell with vacuum) on 4 vCPUs, summing to 4.3 min.", "r²SCAN single point, 10 runs (cell with vacuum): from 6 s (24 atoms, 6 k-points) to 43 s (36 atoms, 12 k-points) on 16 vCPUs, summing to 3.5 min.", "r²SCAN single point with band energies, 4 runs (36 atoms, cell with vacuum): from 42 s (16 k-points, bands at 16 k-points) to 1.7 min (16 k-points, bands at 15 k-points) on 16 vCPUs, summing to 4.2 min.", "r²SCAN single point with band energies, 2 runs (12 atoms, bands at 1 k-point): 11 s (32 k-points) and 20 s (48 k-points) on 4 vCPUs (Intel Xeon).", "HSE06 single point with band energies (12 atoms, 32 k-points, bands at 1 k-point): 25 s on 16 vCPUs (Intel Xeon).", "HSE06 single point with band energies, 2 runs (12 atoms, 32 k-points, bands at 4 k-points): 34 to 35 s each on 16 vCPUs (AMD EPYC).", "HSE06 single point, 4 runs (24 atoms, cell with vacuum): from 41 s (9 k-points) to 2.1 min (6 k-points) on 16 vCPUs, summing to 5.5 min.", "Together these used 8.3 vCPU-hours.", "These runs were for 4 cuts of its faces together."]}}